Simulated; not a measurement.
{"formula": "TiO2", "space_group": "P2_1/c", "property": "Bader charges", "method": {"name": "r²SCAN, with Bader's analysis of the density", "program": "our DFT code", "known_error": "In our tests on over 100 crystals, our DFT code's and VASP's mean charges of an element differed by 0.01 e in the median, and by about 0.3 e at most, in perchlorates, where our DFT code's match a calculation with all the electrons."}, "notes": ["Sites are numbered by element in the order of the structure's list, and are given only where an element's atoms differ by 0.05 e or more.", "A Bader charge is not an oxidation state: in a salt it's usually smaller, and in an alloy it also counts how the atoms share the space.", "Our own script averages the atoms' charges, and gives any maximum of the density on a bond between two like atoms of a non-metal or metalloid to those atoms.", "The remaining notes are on the crystal's structure and ground state.", "The gap in r²SCAN is typically 20 to 30% too narrow, by our tests."], "structure": {"cell": {"a": 4.804, "b": 4.867, "c": 5.04, "beta": 99.88}, "sites": [["Ti", "4e", 0.223, 0.0545, 0.2855], ["O", "4e", 0.0537, 0.742, 0.5366], ["O", "4e", 0.4365, 0.1776, 0.6478]], "relaxed_in": "r²SCAN", "starting_structure": "a calculated one from the Materials Project"}, "values": {"mean_charges_e": {"Ti": 2.34, "O": -1.17}, "charges_of_unlike_sites_e": {"O1": -1.21, "O2": -1.14}, "mean_basin_volumes_Å3": {"Ti": 6.9, "O": 11.1}}, "ground_state": {"method": "r²SCAN", "program": "our DFT code", "energy_above_hull_meV_per_atom": 41, "magnetic_order": "none"}, "notes_on_the_results": {"notes": ["The remaining notes are on the crystal's structure and ground state.", "The crystal lies 41 meV per atom above another structure of this formula, a measured one (COD 7206075) in space group I4_1/amd."]}, "run_times": {"this_property": ["Our DFT code, r²SCAN single point with Bader charges (12 atoms, 320 k-points): 25 s on 4 vCPUs (AMD EPYC)."]}}